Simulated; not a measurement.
{"material": "Ti on Cd₂SeTe(110)", "family": "semiconductors under one contact", "design": {"semiconductor": "Cd2SeTe", "face": "(110)", "contact": "Ti"}, "name": "Ti on Cd₂SeTe(110)", "semiconductor": "Cd2SeTe", "semiconductor_face": "(110)", "contact": "Ti", "contact_structure": "hcp", "contact_space_group": "P6_3/mmc", "spin": "none, so any magnetic order is left out", "terminating_element": null, "segregated_element": null, "method": "Periodic cells of alternating semiconductor and contact, each with two interfaces and its own orientation of the contact, which takes the strain. The learned potential PET-MAD chose each cell's endings and arrangement. Our DFT code then relaxed all but the semiconductor's middle in r²SCAN (PAW, 480 eV). A barrier joins r²SCAN's Fermi level to the bulk's HSE06 band edges through the electrostatic potential in that middle, with spin–orbit coupling in the valence edge. It and the interface energy are means of the cell's two interfaces. The interface energy is against the bulk semiconductor and the strained contact, whose strain energy is the learned potential's, at the chemical potentials given, which are in the middle of any range that is left free, and against the pure element for any added atoms. That with no reservoir has each cell at the potentials that favour it least, of those that the two crystals allow with the difference between the two mixed elements held as given. A relaxation has settled once its forces are under 0.12 eV/Å and the next step promises under 0.03 eV, or once they are under 0.35 eV/Å and two steps have gained under 0.03 eV.", "check_against_measurements": {"summary": "The calculated electron barriers were compared with 84 published values, for cleanly laid metals and a few silicides on 16 semiconductors, and their difference between two semiconductors under one contact was 0.42 eV off (root mean square), or 0.38 eV without two partly finished cases. Diamond, SiC, GaN and ZnO were then set aside, as their barriers had been 0.6 to 1.2 eV off in separate checks of changing the contact, and on the other eleven it was 0.30 eV off, against 0.58 eV for predicting none, with barriers that were 0.16 eV too low on average, and nearly 0.4 eV on ZnS, ZnTe and CdTe. The difference between two contacts on one III–V crystal was worse than predicting none, and so was that between two nitrides or other such compounds on Si or Ge. On Ge, counting a later comparison, six of the seven contacts that were calculated under 0.35 eV measure 0.49 to 0.60. The ordered alloys, InAs, GaSb, AlSb, AlP, BP, BAs, BeTe, CdSe, the polar faces of CdS, compound contacts on any of these but Si and Ge, hole barriers, interface energies and the effect of changing the face are unchecked.", "properties": {"electron barrier": {"bar": "missed, with an error in a change of 0.42 eV, against a bar of 0.40 and 1.50 for predicting no change, once two partly finished cases are counted", "least_change_taken_as_resolved": "0.45 eV"}}, "failed": {"a barrier's change between two contacts on one III–V crystal": "an error in a change of 0.22 eV, against a bar of 0.40 and 0.17 for predicting no change", "a barrier's change between two nitrides or other such compounds on Si or Ge": "an error in a change of 0.36 eV, against a bar of 0.40 and 0.26 for predicting no change"}}, "notes": ["every interface is clean and at 0 K; the search lets the outer 3 to 4 Å of each crystal mix, which for a reactive metal can take up most or all of the contact, as that may be only 11 Å thick", "the search is short and can miss the lowest arrangement, and the barriers have no image lowering or band bending", "the k-mesh is shifted to leave out the zone's centre, so states at a band's very edge aren't sampled; a negative barrier means that the Fermi level lies in the band, and its size is rough", "VASP supplied the band edges' small steps from the k-mesh to the true extrema, and the spin–orbit shift", "the two mixed elements' chemical potentials differ as the energies of formation of CdSe and CdTe do, or as nearly as the contact allows", "Cd₂SeTe is an ordered crystal, which stands for the alloy with equal parts", "a parent compound's calculated gap is 0.2 to 0.4 eV too narrow, so this crystal's is probably narrower than the real alloy's"], "caution": "Some of these results are doubtful; see the notes after them.", "electron_barrier_eV": -0.46, "hole_barrier_eV": 1.55, "hse06_band_gap_eV": 1.1, "interface_energy_J_per_m2": -0.14, "interface_energy_with_no_reservoir_J_per_m2": 0.13, "values_are": "means over the cells", "cells_without_a_result": 0, "barrier_standard_error_eV": 0.17, "barrier_standard_error_is": "from the difference between a cell's two interfaces", "chemical_potentials_against_the_elements_eV": {"Cd": -0.55, "Se": -0.95, "Te": -0.55, "Ti": 0.0}, "cells": [{"contact_face": "(0001)", "contact_strains_percent": [5.7, -1.5], "area_angstrom2": 85.4, "formula": "Cd28Se19Te16Ti65", "electron_barrier_eV": -0.46, "hole_barrier_eV": 1.55, "interface_energy_J_per_m2": -0.26, "rough_electron_barriers_at_the_semiconductors_upper_and_lower_faces_from_the_field_in_its_middle_eV": [0.03, -0.94], "depth_of_the_deepest_atom_whose_bonding_differs_from_the_bulks_angstrom": 4.4, "k_mesh": [4, 2, 1], "largest_force_eV_per_angstrom": 0.091, "relaxation_settled": true, "thickest_mixed_layer_angstrom": 0.9, "contact_atoms": 65, "contact_atoms_over_3.6_angstrom_from_the_semiconductors": 39, "structure_from_the_learned_potential": {"lattice_angstrom": [[4.501, 6.324, 0.0], [-9.002, 6.324, 0.0], [-3.982, 2.245, 37.118]], "species": ["Ti", "Ti", "Ti", "Ti", "Ti", "Ti", "Ti", "Ti", "Ti", "Ti", "Ti", "Ti", "Ti", "Ti", "Ti", "Ti", "Ti", "Ti", "Ti", "Ti", "Ti", "Ti", "Se", "Se", "Se", "Se", "Te", "Cd", "Cd", "Te", "Te", "Te", "Cd", "Cd", "Cd", "Se", "Cd", "Se", "Cd", "Se", "Cd", "Cd", "Te", "Cd", "Te", "Cd", "Te", "Se", "Cd", "Se", "Cd", "Se", "Cd", "Cd", "Te", "Cd", "Te", "Cd", "Te", "Se", "Cd", "Se", "Cd", "Se", "Cd", "Cd", "Te", "Cd", "Te", "Cd", "Te", "Se", "Cd", "Se", "Cd", "Se", "Cd", "Cd", "Cd", "Te", "Te", "Te", "Se", "Se", "Ti", "Ti", "Ti", "Ti", "Ti", "Ti", "Ti", "Ti", "Ti", "Ti", "Se", "Ti", "Ti", "Ti", "Ti", "Ti", "Ti", "Ti", "Ti", "Ti", "Ti", "Ti", "Ti", "Ti", "Ti", "Ti", "Ti", "Ti", "Ti", "Ti", "Ti", "Ti", "Ti", "Ti", "Ti", "Ti", "Ti", "Ti", "Ti", "Ti", "Ti", "Ti", "Ti", "Ti"], "cartesian_positions_angstrom": [[-7.88, 6.961, -16.517], [0.189, 6.392, -16.528], [-1.668, 1.907, -16.455], [0.885, 3.652, -16.452], [-4.918, 5.788, -16.479], [-2.771, 10.567, -16.662], [-5.44, 8.604, -16.497], [0.137, 9.146, -16.458], [-2.497, 7.73, -16.454], [-2.067, 4.785, -16.435], [3.405, 5.132, -16.183], [-0.0, 1.945, -14.361], [-6.432, 9.733, -14.142], [-3.507, 6.222, -14.238], [-0.931, 7.469, -14.252], [-5.504, 4.007, -14.306], [1.781, 6.753, -14.319], [-6.397, 6.742, -14.256], [-3.735, 9.331, -14.353], [-2.738, 3.413, -14.154], [-0.164, 4.733, -14.099], [-4.695, 12.013, -13.571], [-4.803, 7.893, -12.625], [-1.912, 5.508, -12.49], [0.26, 8.673, -12.462], [-2.64, 11.073, -12.556], [1.96, 5.085, -12.018], [1.376, 1.823, -11.861], [-1.463, 1.812, -11.908], [-2.259, 8.118, -9.384], [-6.781, 7.866, -9.118], [-2.183, 1.685, -9.099], [-0.081, 6.656, -8.593], [-4.343, 6.618, -8.453], [-0.027, 0.17, -8.278], [-4.52, 4.694, -6.721], [-2.215, 9.413, -6.887], [-4.5, 10.879, -6.616], [2.179, 3.224, -6.792], [-0.002, 4.772, -6.772], [-2.236, 3.303, -6.735], [-4.501, 6.213, -4.5], [-2.25, 7.905, -4.5], [-4.501, 12.537, -4.5], [-6.751, 7.905, -4.5], [0.0, 6.213, -4.5], [2.25, 7.905, -4.5], [-4.501, 4.744, -2.25], [-2.25, 9.598, -2.25], [-4.501, 11.068, -2.25], [2.25, 3.273, -2.25], [0.0, 4.744, -2.25], [-2.25, 3.273, -2.25], [-4.501, 6.213, 0.0], [-2.25, 7.905, 0.0], [-4.501, 12.537, 0.0], [-6.751, 7.905, 0.0], [0.0, 6.213, 0.0], [2.25, 7.905, 0.0], [-4.501, 4.744, 2.25], [-2.25, 9.598, 2.25], [-4.501, 11.068, 2.25], [2.25, 3.273, 2.25], [0.0, 4.744, 2.25], [-2.25, 3.273, 2.25], [-4.501, 6.213, 4.5], [-2.25, 7.905, 4.5], [-4.501, 12.537, 4.5], [-6.751, 7.905, 4.5], [0.0, 6.213, 4.5], [2.25, 7.905, 4.5], [-4.512, 4.557, 6.625], [-2.354, 9.538, 6.798], [-4.549, 11.099, 6.732], [2.11, 3.417, 6.591], [0.046, 4.985, 6.812], [-2.028, 3.433, 6.528], [-3.876, 5.108, 9.088], [3.726, 5.609, 9.171], [-1.681, 2.209, 9.156], [-2.181, 7.688, 9.152], [-6.078, 8.729, 9.313], [-7.086, 5.114, 9.924], [0.518, 4.964, 10.56], [-3.513, 9.182, 11.083], [0.372, 2.341, 11.115], [-1.955, 4.134, 11.35], [2.23, 6.865, 11.386], [-5.388, 4.393, 11.554], [-0.809, 6.918, 11.433], [-6.056, 7.128, 11.497], [-3.417, 6.407, 11.556], [-6.243, 10.332, 11.59], [-4.016, 12.153, 11.932], [-3.79, 2.468, 12.13], [0.569, 4.534, 13.164], [-1.332, 2.44, 13.461], [-1.808, 8.698, 13.539], [-7.343, 8.276, 13.568], [-4.479, 9.83, 13.614], [-1.757, 5.792, 13.801], [-6.597, 5.365, 13.846], [-4.355, 7.135, 13.888], [-3.914, 4.227, 13.927], [3.102, 5.852, 13.861], [0.693, 7.235, 14.132], [-3.359, 5.757, 16.175], [-3.569, 8.736, 16.079], [-6.431, 9.948, 15.843], [-0.238, 4.641, 15.905], [-5.641, 3.958, 16.12], [-4.025, 11.581, 15.923], [2.19, 6.381, 16.359], [-0.981, 7.485, 16.171], [-6.094, 7.06, 16.073], [0.087, 1.776, 15.947], [-2.77, 2.936, 16.063], [-4.44, 7.088, 18.36], [-4.904, 10.057, 18.234], [1.228, 4.737, 18.314], [-1.567, 5.865, 18.333], [-6.842, 5.334, 18.301], [4.039, 6.518, 18.312], [0.784, 7.705, 18.371], [-1.961, 8.758, 18.497], [-7.217, 8.338, 18.289], [-1.164, 2.961, 18.283], [-4.0, 4.209, 18.407]]}, "structure_relaxed_in_r2scan": {"lattice_angstrom": [[4.501, 6.324, 0.0], [-9.002, 6.324, 0.0], [-3.968, 2.388, 36.988]], "species": ["Ti", "Ti", "Ti", "Ti", "Ti", "Ti", "Ti", "Ti", "Ti", "Ti", "Ti", "Ti", "Ti", "Ti", "Ti", "Ti", "Ti", "Ti", "Ti", "Ti", "Ti", "Ti", "Se", "Se", "Se", "Se", "Te", "Cd", "Cd", "Te", "Te", "Te", "Cd", "Cd", "Cd", "Se", "Cd", "Se", "Cd", "Se", "Cd", "Cd", "Te", "Cd", "Te", "Cd", "Te", "Se", "Cd", "Se", "Cd", "Se", "Cd", "Cd", "Te", "Cd", "Te", "Cd", "Te", "Se", "Cd", "Se", "Cd", "Se", "Cd", "Cd", "Te", "Cd", "Te", "Cd", "Te", "Se", "Cd", "Se", "Cd", "Se", "Cd", "Cd", "Cd", "Te", "Te", "Te", "Se", "Se", "Ti", "Ti", "Ti", "Ti", "Ti", "Ti", "Ti", "Ti", "Ti", "Ti", "Se", "Ti", "Ti", "Ti", "Ti", "Ti", "Ti", "Ti", "Ti", "Ti", "Ti", "Ti", "Ti", "Ti", "Ti", "Ti", "Ti", "Ti", "Ti", "Ti", "Ti", "Ti", "Ti", "Ti", "Ti", "Ti", "Ti", "Ti", "Ti", "Ti", "Ti", "Ti", "Ti", "Ti"], "cartesian_positions_angstrom": [[-7.756, 6.848, -16.483], [0.209, 6.351, -16.408], [-1.753, 1.861, -16.415], [0.809, 3.546, -16.389], [-4.917, 5.868, -16.47], [-3.08, 10.48, -16.581], [-5.445, 8.569, -16.431], [0.144, 9.155, -16.398], [-2.433, 7.773, -16.389], [-2.022, 4.72, -16.378], [3.191, 5.262, -16.271], [-0.006, 1.831, -14.382], [-6.418, 9.785, -14.153], [-3.37, 6.131, -14.275], [-0.872, 7.526, -14.167], [-5.694, 4.022, -14.407], [1.886, 6.772, -14.216], [-6.301, 6.796, -14.174], [-3.739, 9.114, -14.267], [-2.772, 3.346, -14.157], [-0.205, 4.663, -14.108], [-4.519, 11.866, -13.81], [-4.698, 7.71, -12.452], [-1.846, 5.508, -12.408], [0.189, 8.815, -12.354], [-2.614, 11.038, -12.457], [2.13, 5.088, -11.986], [1.439, 1.897, -11.889], [-1.42, 1.991, -11.934], [-2.273, 8.094, -9.371], [-6.807, 7.847, -9.101], [-2.197, 1.682, -9.106], [-0.082, 6.631, -8.611], [-4.375, 6.579, -8.493], [-0.06, 0.143, -8.302], [-4.518, 4.686, -6.702], [-2.218, 9.413, -6.908], [-4.509, 10.877, -6.6], [2.176, 3.208, -6.821], [-0.001, 4.765, -6.756], [-2.236, 3.283, -6.768], [-4.501, 6.213, -4.5], [-2.25, 7.905, -4.5], [-4.501, 12.537, -4.5], [-6.751, 7.905, -4.5], [0.0, 6.213, -4.5], [2.25, 7.905, -4.5], [-4.501, 4.744, -2.25], [-2.25, 9.598, -2.25], [-4.501, 11.068, -2.25], [2.25, 3.273, -2.25], [0.0, 4.744, -2.25], [-2.25, 3.273, -2.25], [-4.501, 6.213, 0.0], [-2.25, 7.905, 0.0], [-4.501, 12.537, 0.0], [-6.751, 7.905, 0.0], [0.0, 6.213, 0.0], [2.25, 7.905, 0.0], [-4.501, 4.744, 2.25], [-2.25, 9.598, 2.25], [-4.501, 11.068, 2.25], [2.25, 3.273, 2.25], [0.0, 4.744, 2.25], [-2.25, 3.273, 2.25], [-4.501, 6.213, 4.5], [-2.25, 7.905, 4.5], [-4.501, 12.537, 4.5], [-6.751, 7.905, 4.5], [0.0, 6.213, 4.5], [2.25, 7.905, 4.5], [-4.484, 4.502, 6.515], [-2.354, 9.53, 6.846], [-4.546, 11.1, 6.727], [2.15, 3.408, 6.638], [0.086, 4.996, 6.808], [-1.965, 3.422, 6.548], [-3.708, 4.898, 8.973], [3.637, 5.583, 9.212], [-1.674, 2.217, 9.192], [-2.064, 8.029, 9.33], [-6.145, 8.732, 9.436], [-7.152, 5.344, 9.894], [0.447, 5.067, 10.638], [-3.623, 9.211, 11.316], [0.334, 2.376, 11.219], [-1.988, 4.195, 11.367], [2.222, 6.931, 11.448], [-5.544, 4.193, 11.332], [-0.977, 6.934, 11.662], [-6.034, 7.111, 11.655], [-3.514, 6.328, 11.333], [-6.276, 10.428, 11.632], [-4.079, 12.187, 11.912], [-3.842, 2.496, 12.148], [0.601, 4.634, 13.22], [-1.388, 2.655, 13.592], [-1.875, 8.878, 13.584], [-7.408, 8.343, 13.641], [-4.599, 9.923, 13.736], [-1.787, 5.638, 13.878], [-6.688, 5.368, 13.787], [-4.127, 7.267, 13.772], [-4.081, 4.45, 13.762], [3.116, 6.086, 13.904], [0.655, 7.28, 14.16], [-3.377, 5.802, 16.128], [-3.599, 8.819, 16.044], [-6.484, 10.061, 15.882], [-0.223, 4.736, 15.95], [-5.703, 4.093, 16.072], [-4.04, 11.736, 15.958], [2.257, 6.533, 16.367], [-1.07, 7.563, 16.097], [-6.026, 7.19, 15.911], [0.194, 1.872, 16.086], [-2.98, 3.053, 15.991], [-4.412, 7.166, 18.279], [-4.857, 10.128, 18.22], [1.213, 4.722, 18.258], [-1.551, 5.94, 18.299], [-6.813, 5.502, 18.219], [3.975, 6.568, 18.407], [0.712, 7.773, 18.26], [-2.027, 8.888, 18.352], [-7.097, 8.374, 18.268], [-1.272, 3.041, 18.164], [-4.007, 4.251, 18.381]]}}, {"contact_face": "(0001)", "contact_strains_percent": [5.2, -1.0], "area_angstrom2": 85.4, "formula": "Cd30Se20Te15Ti65", "electron_barrier_eV": -0.5, "hole_barrier_eV": 1.6, "interface_energy_J_per_m2": -0.18, "k_mesh": [4, 2, 1], "largest_force_eV_per_angstrom": 0.053, "relaxation_settled": true, "thickest_mixed_layer_angstrom": 0.9, "contact_atoms": 65, "contact_atoms_over_3.6_angstrom_from_the_semiconductors": 38, "structure_from_the_learned_potential": {"lattice_angstrom": [[4.501, 6.324, 0.0], [-9.002, 6.324, 0.0], [-1.539, -0.955, 36.789]], "species": ["Ti", "Ti", "Ti", "Ti", "Ti", "Ti", "Ti", "Ti", "Ti", "Ti", "Ti", "Ti", "Ti", "Ti", "Ti", "Ti", "Ti", "Ti", "Ti", "Ti", "Ti", "Ti", "Se", "Se", "Se", "Se", "Se", "Cd", "Cd", "Cd", "Cd", "Te", "Te", "Cd", "Te", "Cd", "Se", "Cd", "Se", "Cd", "Se", "Cd", "Cd", "Te", "Cd", "Te", "Cd", "Te", "Se", "Cd", "Se", "Cd", "Se", "Cd", "Cd", "Te", "Cd", "Te", "Cd", "Te", "Se", "Cd", "Se", "Cd", "Se", "Cd", "Cd", "Te", "Cd", "Te", "Cd", "Te", "Se", "Cd", "Se", "Cd", "Se", "Cd", "Cd", "Cd", "Te", "Te", "Cd", "Te", "Se", "Ti", "Ti", "Ti", "Ti", "Ti", "Ti", "Ti", "Ti", "Ti", "Se", "Ti", "Se", "Ti", "Ti", "Ti", "Ti", "Ti", "Ti", "Ti", "Ti", "Ti", "Ti", "Ti", "Ti", "Ti", "Ti", "Ti", "Ti", "Ti", "Ti", "Ti", "Ti", "Ti", "Ti", "Ti", "Ti", "Ti", "Ti", "Ti", "Ti", "Ti", "Ti", "Ti", "Ti", "Ti"], "cartesian_positions_angstrom": [[1.134, 2.657, -16.059], [-1.552, 1.96, -16.083], [-4.871, 9.528, -16.032], [-0.63, 5.111, -16.003], [-1.914, 10.192, -15.97], [-3.702, 4.455, -15.942], [-5.662, 6.601, -15.941], [0.009, 7.95, -15.883], [2.176, 5.38, -15.871], [-2.759, 7.096, -15.918], [-8.542, 6.045, -15.863], [-3.119, 8.897, -13.978], [-6.29, 8.277, -13.983], [-1.994, 3.685, -14.019], [1.729, 7.147, -13.812], [0.778, 4.141, -13.731], [-0.044, 1.356, -13.677], [-0.306, 9.539, -13.623], [-1.091, 6.58, -13.64], [-7.075, 5.428, -13.533], [-5.272, 10.863, -13.53], [-4.165, 6.117, -13.5], [-4.649, 8.435, -12.089], [-2.387, 5.155, -11.992], [0.835, 5.842, -11.845], [-4.427, 12.316, -11.713], [-5.565, 4.812, -11.608], [-1.854, 2.399, -11.544], [-1.703, 8.356, -11.43], [1.448, 2.62, -11.424], [-4.659, 6.08, -9.207], [-6.749, 7.989, -8.948], [-2.223, 1.718, -8.903], [0.142, 6.242, -8.992], [-2.29, 7.632, -8.859], [-8.995, 6.35, -8.831], [-4.563, 4.768, -6.831], [-2.233, 9.563, -6.751], [-4.473, 11.048, -6.766], [2.266, 3.315, -6.666], [0.034, 4.758, -6.775], [-2.275, 3.408, -6.634], [-4.501, 6.213, -4.5], [-2.25, 7.905, -4.5], [-4.501, 12.537, -4.5], [-6.751, 7.905, -4.5], [0.0, 6.213, -4.5], [2.25, 7.905, -4.5], [-4.501, 4.744, -2.25], [-2.25, 9.598, -2.25], [-4.501, 11.068, -2.25], [2.25, 3.273, -2.25], [0.0, 4.744, -2.25], [-2.25, 3.273, -2.25], [-4.501, 6.213, 0.0], [-2.25, 7.905, 0.0], [-4.501, 12.537, 0.0], [-6.751, 7.905, 0.0], [0.0, 6.213, 0.0], [2.25, 7.905, 0.0], [-4.501, 4.744, 2.25], [-2.25, 9.598, 2.25], [-4.501, 11.068, 2.25], [2.25, 3.273, 2.25], [0.0, 4.744, 2.25], [-2.25, 3.273, 2.25], [-4.501, 6.213, 4.5], [-2.25, 7.905, 4.5], [-4.501, 12.537, 4.5], [-6.751, 7.905, 4.5], [0.0, 6.213, 4.5], [2.25, 7.905, 4.5], [-4.465, 4.61, 6.562], [-2.323, 9.601, 6.656], [-4.435, 11.199, 6.808], [2.312, 3.335, 6.748], [0.01, 4.728, 6.813], [-2.186, 3.224, 6.711], [-5.296, 5.158, 8.97], [-4.117, 12.507, 9.182], [-5.664, 8.133, 9.068], [-1.823, 8.192, 9.189], [-0.778, 5.346, 9.325], [-2.414, 2.466, 9.53], [2.084, 5.056, 10.048], [-3.768, 8.508, 11.154], [-0.491, 9.624, 11.212], [-6.462, 6.494, 11.243], [-0.266, 1.744, 11.565], [-6.504, 9.15, 11.55], [1.469, 7.175, 11.651], [-1.436, 6.853, 11.714], [-2.27, 4.006, 11.791], [-5.098, 11.576, 11.776], [-3.955, 5.967, 11.799], [0.418, 4.607, 11.908], [-2.717, 10.569, 12.071], [-4.893, 7.764, 13.656], [-1.968, 8.603, 13.763], [-7.662, 7.369, 13.738], [-3.626, 2.616, 13.792], [-5.412, 4.946, 13.798], [3.056, 6.732, 13.92], [-0.693, 3.165, 13.981], [0.098, 6.239, 14.018], [2.136, 4.014, 13.998], [-2.642, 5.656, 14.072], [-4.131, 10.635, 14.163], [-4.427, 6.304, 16.152], [-0.666, 9.74, 16.138], [-1.435, 6.937, 16.249], [-6.339, 8.608, 16.141], [-7.162, 5.68, 16.119], [-3.507, 8.99, 16.187], [0.49, 4.568, 16.273], [-0.17, 1.602, 16.217], [3.336, 5.154, 16.305], [-2.334, 3.93, 16.238], [1.421, 7.467, 16.281], [-5.607, 5.022, 18.492], [-1.872, 8.488, 18.493], [-2.742, 5.661, 18.453], [-7.616, 7.272, 18.458], [-3.956, 10.745, 18.479], [-4.758, 7.873, 18.507], [-0.685, 3.248, 18.459], [3.018, 6.695, 18.511], [2.156, 3.857, 18.527], [-3.575, 2.784, 18.552], [0.088, 6.095, 18.558]]}, "structure_relaxed_in_r2scan": {"lattice_angstrom": [[4.501, 6.324, 0.0], [-9.002, 6.324, 0.0], [-1.517, -0.914, 36.651]], "species": ["Ti", "Ti", "Ti", "Ti", "Ti", "Ti", "Ti", "Ti", "Ti", "Ti", "Ti", "Ti", "Ti", "Ti", "Ti", "Ti", "Ti", "Ti", "Ti", "Ti", "Ti", "Ti", "Se", "Se", "Se", "Se", "Se", "Cd", "Cd", "Cd", "Cd", "Te", "Te", "Cd", "Te", "Cd", "Se", "Cd", "Se", "Cd", "Se", "Cd", "Cd", "Te", "Cd", "Te", "Cd", "Te", "Se", "Cd", "Se", "Cd", "Se", "Cd", "Cd", "Te", "Cd", "Te", "Cd", "Te", "Se", "Cd", "Se", "Cd", "Se", "Cd", "Cd", "Te", "Cd", "Te", "Cd", "Te", "Se", "Cd", "Se", "Cd", "Se", "Cd", "Cd", "Cd", "Te", "Te", "Cd", "Te", "Se", "Ti", "Ti", "Ti", "Ti", "Ti", "Ti", "Ti", "Ti", "Ti", "Se", "Ti", "Se", "Ti", "Ti", "Ti", "Ti", "Ti", "Ti", "Ti", "Ti", "Ti", "Ti", "Ti", "Ti", "Ti", "Ti", "Ti", "Ti", "Ti", "Ti", "Ti", "Ti", "Ti", "Ti", "Ti", "Ti", "Ti", "Ti", "Ti", "Ti", "Ti", "Ti", "Ti", "Ti", "Ti"], "cartesian_positions_angstrom": [[1.211, 2.55, -16.046], [-1.508, 2.048, -16.012], [-4.819, 9.494, -15.965], [-0.658, 5.117, -15.955], [-1.948, 10.194, -15.859], [-3.678, 4.392, -15.887], [-5.668, 6.603, -15.882], [-0.084, 7.942, -15.888], [2.22, 5.31, -15.861], [-2.767, 7.07, -15.923], [-8.56, 6.033, -15.89], [-3.105, 8.788, -13.864], [-6.27, 8.334, -13.891], [-1.985, 3.689, -13.901], [1.649, 7.142, -13.866], [0.782, 4.106, -13.773], [-0.062, 1.376, -13.7], [-0.309, 9.488, -13.608], [-1.111, 6.596, -13.643], [-7.058, 5.43, -13.555], [-5.242, 10.921, -13.605], [-4.124, 6.059, -13.558], [-4.66, 8.478, -11.989], [-2.345, 5.226, -11.903], [0.935, 5.784, -11.83], [-4.35, 12.328, -11.714], [-5.554, 4.798, -11.62], [-2.002, 2.306, -11.524], [-1.671, 8.308, -11.368], [1.284, 2.655, -11.409], [-4.671, 6.106, -9.33], [-6.757, 8.015, -8.944], [-2.231, 1.658, -8.839], [0.119, 6.213, -9.017], [-2.304, 7.615, -8.78], [-8.967, 6.319, -8.862], [-4.564, 4.818, -6.84], [-2.208, 9.593, -6.753], [-4.469, 11.041, -6.739], [2.26, 3.319, -6.681], [0.022, 4.745, -6.748], [-2.306, 3.422, -6.652], [-4.501, 6.213, -4.5], [-2.25, 7.905, -4.5], [-4.501, 12.537, -4.5], [-6.751, 7.905, -4.5], [0.0, 6.213, -4.5], [2.25, 7.905, -4.5], [-4.501, 4.744, -2.25], [-2.25, 9.598, -2.25], [-4.501, 11.068, -2.25], [2.25, 3.273, -2.25], [0.0, 4.744, -2.25], [-2.25, 3.273, -2.25], [-4.501, 6.213, 0.0], [-2.25, 7.905, 0.0], [-4.501, 12.537, 0.0], [-6.751, 7.905, 0.0], [0.0, 6.213, 0.0], [2.25, 7.905, 0.0], [-4.501, 4.744, 2.25], [-2.25, 9.598, 2.25], [-4.501, 11.068, 2.25], [2.25, 3.273, 2.25], [0.0, 4.744, 2.25], [-2.25, 3.273, 2.25], [-4.501, 6.213, 4.5], [-2.25, 7.905, 4.5], [-4.501, 12.537, 4.5], [-6.751, 7.905, 4.5], [0.0, 6.213, 4.5], [2.25, 7.905, 4.5], [-4.494, 4.588, 6.515], [-2.335, 9.563, 6.704], [-4.465, 11.154, 6.754], [2.28, 3.331, 6.798], [-0.002, 4.748, 6.799], [-2.196, 3.255, 6.731], [-5.356, 5.149, 8.93], [-3.988, 12.287, 9.185], [-5.746, 8.251, 9.198], [-1.924, 8.177, 9.206], [-0.768, 5.324, 9.377], [-2.539, 2.568, 9.551], [2.147, 5.059, 10.068], [-3.756, 8.551, 11.27], [-0.455, 9.618, 11.207], [-6.367, 6.508, 11.186], [-0.176, 1.688, 11.489], [-6.526, 9.155, 11.781], [1.446, 7.251, 11.677], [-1.392, 6.904, 11.72], [-2.208, 3.998, 11.93], [-5.097, 11.639, 11.85], [-3.902, 5.923, 11.775], [0.497, 4.697, 11.912], [-2.699, 10.673, 12.124], [-4.871, 7.714, 13.675], [-1.96, 8.636, 13.783], [-7.676, 7.108, 13.635], [-3.674, 2.616, 13.808], [-5.287, 4.918, 13.793], [3.06, 6.907, 13.899], [-0.46, 3.134, 13.873], [0.093, 6.26, 14.026], [2.089, 4.174, 14.087], [-2.604, 5.757, 14.14], [-4.199, 10.432, 14.145], [-4.459, 6.336, 16.164], [-0.611, 9.766, 16.142], [-1.366, 6.986, 16.266], [-6.291, 8.596, 16.067], [-7.122, 5.571, 16.069], [-3.495, 8.967, 16.205], [0.42, 4.679, 16.322], [-0.128, 1.767, 16.216], [3.447, 5.245, 16.225], [-2.258, 3.838, 16.086], [1.43, 7.413, 16.259], [-5.625, 5.04, 18.431], [-1.917, 8.552, 18.442], [-2.725, 5.614, 18.308], [-7.558, 7.262, 18.322], [-3.964, 10.78, 18.431], [-4.75, 7.92, 18.466], [-0.755, 3.319, 18.444], [3.002, 6.714, 18.419], [2.153, 3.822, 18.372], [-3.573, 2.805, 18.468], [0.078, 6.181, 18.602]]}}, {"contact_face": "(0001)", "contact_strains_percent": [1.8, -0.1], "area_angstrom2": 113.9, "formula": "Cd41Se26Te20Ti89", "electron_barrier_eV": -0.42, "hole_barrier_eV": 1.52, "interface_energy_J_per_m2": 0.03, "rough_electron_barriers_at_the_semiconductors_upper_and_lower_faces_from_the_field_in_its_middle_eV": [-0.3, -0.54], "k_mesh": [4, 2, 1], "largest_force_eV_per_angstrom": 0.089, "relaxation_settled": true, "thickest_mixed_layer_angstrom": 1.3, "contact_atoms": 89, "contact_atoms_over_3.6_angstrom_from_the_semiconductors": 55, "structure_from_the_learned_potential": {"lattice_angstrom": [[4.501, 6.324, 0.0], [-13.502, 6.324, 0.0], [-1.144, 1.507, 36.993]], "species": ["Ti", "Ti", "Ti", "Ti", "Ti", "Ti", "Ti", "Ti", "Ti", "Ti", "Ti", "Ti", "Ti", "Ti", "Ti", "Ti", "Ti", "Ti", "Ti", "Ti", "Ti", "Ti", "Ti", "Ti", "Ti", "Ti", "Ti", "Ti", "Ti", "Ti", "Se", "Se", "Se", "Se", "Cd", "Se", "Se", "Cd", "Cd", "Cd", "Te", "Cd", "Te", "Te", "Cd", "Te", "Cd", "Cd", "Se", "Cd", "Se", "Cd", "Se", "Cd", "Se", "Cd", "Cd", "Te", "Cd", "Te", "Cd", "Te", "Cd", "Te", "Se", "Cd", "Se", "Cd", "Se", "Cd", "Se", "Cd", "Cd", "Te", "Cd", "Te", "Cd", "Te", "Cd", "Te", "Se", "Cd", "Se", "Cd", "Se", "Cd", "Se", "Cd", "Cd", "Te", "Cd", "Te", "Cd", "Te", "Cd", "Te", "Se", "Cd", "Se", "Cd", "Se", "Cd", "Se", "Cd", "Cd", "Te", "Cd", "Te", "Cd", "Cd", "Te", "Te", "Cd", "Se", "Se", "Ti", "Se", "Ti", "Ti", "Ti", "Ti", "Ti", "Ti", "Ti", "Ti", "Ti", "Ti", "Ti", "Ti", "Ti", "Se", "Ti", "Ti", "Ti", "Ti", "Ti", "Ti", "Ti", "Ti", "Ti", "Ti", "Ti", "Ti", "Ti", "Ti", "Ti", "Ti", "Ti", "Ti", "Ti", "Ti", "Ti", "Ti", "Ti", "Ti", "Ti", "Ti", "Ti", "Ti", "Ti", "Ti", "Ti", "Ti", "Ti", "Ti", "Ti", "Ti", "Ti", "Ti", "Ti", "Ti", "Ti", "Ti", "Ti", "Ti", "Ti"], "cartesian_positions_angstrom": [[1.172, 3.728, -16.15], [-9.411, 8.606, -16.236], [-12.03, 6.706, -16.21], [-0.947, 1.867, -16.114], [-6.756, 4.443, -16.103], [-3.825, 3.116, -16.096], [-1.744, 7.67, -16.041], [-4.517, 9.0, -16.066], [-6.879, 7.243, -16.052], [-7.145, 10.26, -16.061], [-9.398, 5.665, -16.043], [-4.244, 5.887, -15.971], [0.896, 6.411, -15.9], [-1.56, 4.818, -15.873], [3.552, 5.237, -15.915], [-11.3, 8.516, -14.411], [-5.687, 3.085, -14.062], [-2.683, 1.742, -14.009], [-3.512, 7.585, -13.905], [-6.294, 8.794, -13.876], [-0.36, 3.458, -13.78], [-8.722, 7.204, -13.809], [-11.15, 5.567, -13.776], [-8.407, 4.247, -13.773], [-8.986, 10.053, -13.794], [-0.146, 0.596, -13.719], [-5.844, 5.878, -13.678], [-0.729, 6.502, -13.569], [-3.263, 4.482, -13.577], [1.995, 5.129, -13.457], [-4.277, 2.321, -12.148], [-5.792, 10.336, -11.966], [-7.578, 5.884, -11.911], [-3.929, 6.155, -11.832], [-11.17, 8.084, -11.841], [-9.39, 11.594, -11.764], [0.077, 4.984, -11.665], [-2.699, 9.111, -11.563], [-1.324, 2.197, -11.471], [-8.08, 8.713, -11.392], [-11.329, 7.79, -9.054], [-0.014, 6.233, -9.153], [-2.169, 8.08, -9.02], [-6.781, 8.04, -8.971], [-9.049, 12.36, -8.991], [-2.203, 1.511, -8.94], [-4.44, 6.459, -8.977], [-8.978, 6.498, -8.375], [-8.969, 4.615, -6.626], [-6.807, 9.637, -6.665], [-4.44, 4.836, -6.848], [-6.604, 3.308, -6.679], [-9.078, 10.994, -6.742], [2.136, 3.243, -6.77], [-0.022, 4.801, -6.858], [-2.222, 3.302, -6.721], [-9.002, 6.213, -4.5], [-6.751, 7.905, -4.5], [-4.501, 6.213, -4.5], [-2.25, 7.905, -4.5], [-9.002, 12.537, -4.5], [-11.252, 7.905, -4.5], [0.0, 6.213, -4.5], [-2.25, 1.58, -4.5], [-9.002, 4.744, -2.25], [-6.751, 9.598, -2.25], [-4.501, 4.744, -2.25], [-6.751, 3.273, -2.25], [-9.002, 11.068, -2.25], [2.25, 3.273, -2.25], [0.0, 4.744, -2.25], [-2.25, 3.273, -2.25], [-9.002, 6.213, 0.0], [-6.751, 7.905, 0.0], [-4.501, 6.213, 0.0], [-2.25, 7.905, 0.0], [-9.002, 12.537, 0.0], [-11.252, 7.905, 0.0], [0.0, 6.213, 0.0], [-2.25, 1.58, 0.0], [-9.002, 4.744, 2.25], [-6.751, 9.598, 2.25], [-4.501, 4.744, 2.25], [-6.751, 3.273, 2.25], [-9.002, 11.068, 2.25], [2.25, 3.273, 2.25], [0.0, 4.744, 2.25], [-2.25, 3.273, 2.25], [-9.002, 6.213, 4.5], [-6.751, 7.905, 4.5], [-4.501, 6.213, 4.5], [-2.25, 7.905, 4.5], [-9.002, 12.537, 4.5], [-11.252, 7.905, 4.5], [0.0, 6.213, 4.5], [-2.25, 1.58, 4.5], [-9.02, 4.71, 6.672], [-6.795, 9.612, 6.738], [-4.453, 4.78, 6.859], [-6.72, 3.269, 6.709], [-8.983, 11.155, 6.801], [2.357, 3.313, 6.619], [0.099, 4.739, 6.727], [-2.218, 3.305, 6.684], [0.795, 6.164, 8.826], [-6.789, 7.661, 8.919], [-9.22, 6.137, 8.894], [-1.572, 7.783, 9.057], [-9.802, 11.592, 9.355], [-5.649, 4.918, 9.441], [-11.047, 8.377, 9.258], [-1.769, 2.085, 9.319], [-2.874, 5.23, 9.693], [-4.042, 9.885, 10.004], [-7.112, 11.14, 10.1], [-4.125, 2.217, 11.058], [0.494, 4.303, 11.025], [-5.285, 7.745, 11.249], [0.345, 1.763, 11.258], [-7.961, 8.82, 11.295], [-2.288, 9.199, 11.606], [-7.662, 5.74, 11.579], [2.174, 6.353, 11.6], [-10.437, 6.868, 11.576], [-0.857, 6.303, 11.705], [-10.681, 9.833, 11.671], [-1.849, 3.525, 11.754], [-5.565, 10.324, 11.899], [-4.7, 4.833, 12.028], [-8.589, 11.729, 12.024], [-3.209, 6.967, 12.449], [0.62, 3.816, 13.572], [-6.899, 7.54, 13.645], [-1.206, 1.699, 13.712], [-3.896, 3.062, 13.823], [-4.388, 8.995, 13.946], [-9.57, 8.638, 13.76], [-12.017, 7.292, 13.79], [-6.76, 4.507, 13.95], [-9.399, 5.788, 13.921], [-7.289, 10.314, 13.984], [-1.902, 5.112, 14.014], [0.7, 6.615, 14.029], [3.165, 5.196, 14.004], [-1.719, 8.044, 14.196], [-4.517, 6.182, 14.443], [0.379, 2.11, 16.177], [0.09, 5.004, 16.23], [-10.432, 7.117, 16.23], [-10.825, 9.995, 16.207], [2.475, 6.74, 16.279], [-7.607, 5.9, 16.244], [-8.119, 8.807, 16.2], [-8.35, 11.83, 16.058], [-5.022, 4.396, 16.349], [-5.476, 7.711, 16.325], [-5.577, 10.511, 16.248], [-2.291, 3.339, 16.221], [-2.584, 6.366, 16.413], [-2.986, 9.259, 16.389], [-0.137, 7.966, 16.405], [1.035, 3.644, 18.615], [0.805, 6.606, 18.627], [-9.753, 8.682, 18.52], [3.501, 5.366, 18.508], [-1.336, 1.968, 18.51], [-7.081, 7.48, 18.576], [-7.385, 10.403, 18.504], [-12.145, 6.982, 18.456], [-4.365, 6.23, 18.582], [-4.675, 9.127, 18.657], [-9.456, 5.752, 18.546], [-1.652, 4.97, 18.594], [-1.89, 7.885, 18.707], [-6.762, 4.531, 18.642], [-3.976, 3.224, 18.646]]}, "structure_relaxed_in_r2scan": {"lattice_angstrom": [[4.501, 6.324, 0.0], [-13.502, 6.324, 0.0], [-1.15, 1.512, 36.916]], "species": ["Ti", "Ti", "Ti", "Ti", "Ti", "Ti", "Ti", "Ti", "Ti", "Ti", "Ti", "Ti", "Ti", "Ti", "Ti", "Ti", "Ti", "Ti", "Ti", "Ti", "Ti", "Ti", "Ti", "Ti", "Ti", "Ti", "Ti", "Ti", "Ti", "Ti", "Se", "Se", "Se", "Se", "Cd", "Se", "Se", "Cd", "Cd", "Cd", "Te", "Cd", "Te", "Te", "Cd", "Te", "Cd", "Cd", "Se", "Cd", "Se", "Cd", "Se", "Cd", "Se", "Cd", "Cd", "Te", "Cd", "Te", "Cd", "Te", "Cd", "Te", "Se", "Cd", "Se", "Cd", "Se", "Cd", "Se", "Cd", "Cd", "Te", "Cd", "Te", "Cd", "Te", "Cd", "Te", "Se", "Cd", "Se", "Cd", "Se", "Cd", "Se", "Cd", "Cd", "Te", "Cd", "Te", "Cd", "Te", "Cd", "Te", "Se", "Cd", "Se", "Cd", "Se", "Cd", "Se", "Cd", "Cd", "Te", "Cd", "Te", "Cd", "Cd", "Te", "Te", "Cd", "Se", "Se", "Ti", "Se", "Ti", "Ti", "Ti", "Ti", "Ti", "Ti", "Ti", "Ti", "Ti", "Ti", "Ti", "Ti", "Ti", "Se", "Ti", "Ti", "Ti", "Ti", "Ti", "Ti", "Ti", "Ti", "Ti", "Ti", "Ti", "Ti", "Ti", "Ti", "Ti", "Ti", "Ti", "Ti", "Ti", "Ti", "Ti", "Ti", "Ti", "Ti", "Ti", "Ti", "Ti", "Ti", "Ti", "Ti", "Ti", "Ti", "Ti", "Ti", "Ti", "Ti", "Ti", "Ti", "Ti", "Ti", "Ti", "Ti", "Ti", "Ti", "Ti"], "cartesian_positions_angstrom": [[1.214, 3.704, -16.127], [-9.449, 8.582, -16.207], [-12.01, 6.73, -16.164], [-0.959, 1.869, -16.099], [-6.764, 4.423, -16.089], [-3.845, 3.138, -16.105], [-1.709, 7.631, -16.033], [-4.52, 9.013, -16.012], [-6.882, 7.274, -16.015], [-7.156, 10.265, -16.031], [-9.391, 5.66, -16.031], [-4.266, 5.887, -16.009], [0.898, 6.385, -15.926], [-1.594, 4.823, -15.846], [3.55, 5.249, -15.929], [-11.302, 8.487, -14.323], [-5.714, 3.055, -14.044], [-2.698, 1.799, -14.022], [-3.476, 7.566, -13.9], [-6.299, 8.82, -13.816], [-0.345, 3.417, -13.79], [-8.716, 7.214, -13.825], [-11.122, 5.568, -13.768], [-8.395, 4.276, -13.784], [-9.013, 10.037, -13.839], [-0.138, 0.572, -13.754], [-5.864, 5.859, -13.727], [-0.7, 6.496, -13.606], [-3.305, 4.521, -13.651], [2.001, 5.101, -13.508], [-4.268, 2.355, -12.134], [-5.736, 10.353, -11.91], [-7.555, 5.916, -11.89], [-4.019, 6.165, -11.832], [-11.248, 8.054, -11.776], [-9.353, 11.589, -11.75], [0.115, 4.992, -11.665], [-2.717, 9.146, -11.559], [-1.288, 2.142, -11.489], [-8.165, 8.759, -11.415], [-11.318, 7.758, -8.976], [0.004, 6.232, -9.231], [-2.165, 8.071, -9.007], [-6.81, 8.047, -8.983], [-9.057, 12.33, -9.014], [-2.192, 1.51, -8.923], [-4.456, 6.455, -9.05], [-8.959, 6.456, -8.37], [-8.967, 4.591, -6.597], [-6.822, 9.631, -6.694], [-4.434, 4.858, -6.844], [-6.582, 3.309, -6.7], [-9.089, 10.993, -6.71], [2.113, 3.259, -6.773], [-0.027, 4.83, -6.85], [-2.218, 3.315, -6.742], [-9.002, 6.213, -4.5], [-6.751, 7.905, -4.5], [-4.501, 6.213, -4.5], [-2.25, 7.905, -4.5], [-9.002, 12.537, -4.5], [-11.252, 7.905, -4.5], [0.0, 6.213, -4.5], [-2.25, 1.58, -4.5], [-9.002, 4.744, -2.25], [-6.751, 9.598, -2.25], [-4.501, 4.744, -2.25], [-6.751, 3.273, -2.25], [-9.002, 11.068, -2.25], [2.25, 3.273, -2.25], [0.0, 4.744, -2.25], [-2.25, 3.273, -2.25], [-9.002, 6.213, 0.0], [-6.751, 7.905, 0.0], [-4.501, 6.213, 0.0], [-2.25, 7.905, 0.0], [-9.002, 12.537, 0.0], [-11.252, 7.905, 0.0], [0.0, 6.213, 0.0], [-2.25, 1.58, 0.0], [-9.002, 4.744, 2.25], [-6.751, 9.598, 2.25], [-4.501, 4.744, 2.25], [-6.751, 3.273, 2.25], [-9.002, 11.068, 2.25], [2.25, 3.273, 2.25], [0.0, 4.744, 2.25], [-2.25, 3.273, 2.25], [-9.002, 6.213, 4.5], [-6.751, 7.905, 4.5], [-4.501, 6.213, 4.5], [-2.25, 7.905, 4.5], [-9.002, 12.537, 4.5], [-11.252, 7.905, 4.5], [0.0, 6.213, 4.5], [-2.25, 1.58, 4.5], [-9.035, 4.728, 6.674], [-6.795, 9.603, 6.814], [-4.479, 4.784, 6.816], [-6.746, 3.282, 6.748], [-8.993, 11.14, 6.76], [2.342, 3.316, 6.649], [0.103, 4.754, 6.708], [-2.232, 3.338, 6.705], [0.844, 6.171, 8.86], [-6.769, 7.618, 8.954], [-9.218, 6.099, 9.018], [-1.516, 7.774, 9.077], [-9.826, 11.592, 9.347], [-5.652, 4.876, 9.483], [-11.088, 8.346, 9.247], [-1.733, 2.086, 9.291], [-2.874, 5.188, 9.678], [-4.011, 9.778, 9.942], [-7.133, 11.091, 10.018], [-4.098, 2.173, 11.118], [0.49, 4.31, 11.026], [-5.303, 7.781, 11.298], [0.34, 1.758, 11.253], [-7.931, 8.875, 11.358], [-2.25, 9.222, 11.607], [-7.62, 5.729, 11.635], [2.186, 6.344, 11.634], [-10.434, 6.899, 11.616], [-0.897, 6.279, 11.711], [-10.673, 9.857, 11.667], [-1.861, 3.497, 11.731], [-5.523, 10.405, 11.834], [-4.666, 4.827, 12.062], [-8.556, 11.703, 11.975], [-3.232, 6.998, 12.432], [0.665, 3.822, 13.548], [-6.926, 7.52, 13.726], [-1.25, 1.781, 13.753], [-3.946, 3.035, 13.856], [-4.396, 9.033, 13.916], [-9.573, 8.66, 13.769], [-12.035, 7.247, 13.807], [-6.765, 4.495, 13.998], [-9.397, 5.793, 13.93], [-7.265, 10.304, 13.908], [-1.913, 5.038, 13.991], [0.675, 6.602, 14.038], [3.219, 5.258, 13.979], [-1.741, 8.027, 14.208], [-4.493, 6.202, 14.448], [0.371, 2.113, 16.166], [0.07, 4.983, 16.189], [-10.42, 7.134, 16.217], [-10.824, 10.036, 16.174], [2.494, 6.725, 16.253], [-7.64, 5.917, 16.25], [-8.098, 8.826, 16.186], [-8.339, 11.793, 16.049], [-5.021, 4.387, 16.338], [-5.471, 7.701, 16.32], [-5.589, 10.514, 16.226], [-2.315, 3.354, 16.232], [-2.544, 6.34, 16.386], [-3.029, 9.27, 16.352], [-0.119, 7.976, 16.376], [1.046, 3.642, 18.524], [0.817, 6.587, 18.551], [-9.748, 8.689, 18.476], [3.509, 5.358, 18.472], [-1.334, 1.966, 18.468], [-7.1, 7.482, 18.543], [-7.376, 10.407, 18.46], [-12.147, 6.99, 18.422], [-4.355, 6.217, 18.516], [-4.689, 9.147, 18.611], [-9.477, 5.757, 18.493], [-1.633, 4.959, 18.548], [-1.895, 7.881, 18.618], [-6.778, 4.526, 18.591], [-3.979, 3.204, 18.618]]}}], "notes_on_the_results": {"notes": ["in cells 1, 2 and 3 the two interfaces together are rich in the semiconductor's anions, as the search could choose among a face's endings and add atoms; a real contact with fewer to draw on could have another barrier", "at electron barriers under 0.14 eV the Fermi level is inside r²SCAN's own conduction band, whose electrons may hold the barrier up", "a negative interface energy may mean that the two crystals gain by reacting, or may come from where a free chemical potential was put in its range. The barrier is that of the arrangements found, and another search could give a different one", "the search could add or remove atoms at the chemical potentials given, as if from a reservoir, and the interface energy includes what that gained; had the two crystals been their only source, with pure elements left over or the alloy's proportions shifted, the same cells would give 0.13 J/m², or less if those elements reacted in turn"]}, "run_times": ["structure search with the learned potential PET-MAD, 3 runs (128 to 176 atoms): 500 to 762 s each on 16 vCPUs (Intel Xeon).", "r²SCAN relaxation in our DFT code, 2 runs (128 to 130 atoms): 568 to 588 s each on 16 vCPUs (AMD EPYC, Intel Xeon).", "r²SCAN single point in our DFT code (128 atoms): 1,331 s on 16 vCPUs (AMD EPYC).", "r²SCAN single point in our DFT code (130 atoms): 176 s on 16 vCPUs (AMD EPYC).", "r²SCAN relaxation in our DFT code (176 atoms): 372 s on 60 vCPUs (Intel Xeon).", "r²SCAN single point in our DFT code (176 atoms): 240 s on 60 vCPUs (Intel Xeon)."]}